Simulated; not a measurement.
{"formula": "V8Fe", "space_group": "I4/mmm", "property": "relaxed structure and formation energy", "method": {"name": "r²SCAN", "program": "dft", "known_error": "On magnetic metals in our tests, it missed measured formation enthalpies by 0.08 eV per atom and volumes by 2% on average."}, "notes": ["A learned potential took the relaxation's first steps, and DFT finished it. No distortion of lower symmetry was looked for, except any that an order of spins or orbitals brings, so the crystal may be unstable against one.", "The hull is built from a list of measured and predicted phases of these elements, in the same method. Most of those were relaxed by a learned potential and then loosely by DFT, which in a few left the potential's cell as it was.", "In our tests the cohesive energies of 22 transition metals missed by 0.4 eV per atom on average, and a compound carries its elements' errors in proportion.", "The states at the Fermi level are averaged over about 0.1 eV.", "A label such as V1 counts that element's sites, in the structure's order.", "The formation energy is relative to bcc V and ferromagnetic bcc Fe.", "Our list of phases has no other structure of this formula, so none was compared.", "r²SCAN puts the magnetic metals Cr, Fe and Co too low in energy beside many of their compounds, so one that has been made can seem unstable, most of all where that element is among its competing phases. In our tests, the formation energies of CoSb, Co₂P, Zr₂Co, HfCo₂, FeGe, FeSi and Cr₃Si lay about 0.1 to 0.2 eV per atom above measured ones, but those of Pt's alloys with Cr or Fe (CrPt₃, FePt, FePt₃ and Fe₃Pt) lay about as far below.", "r²SCAN can give a metal moments that are too large, or that the real one lacks, and can choose the wrong order."], "values": {"formation_energy_eV_per_atom": -0.041, "energy_above_hull_meV_per_atom": 2, "cohesive_energy_eV_per_atom": 4.71, "band_gap_eV": 0.0, "states_at_fermi_level_per_eV_per_atom": 1.09, "unenhanced_sommerfeld_coefficient_mJ_per_K2_per_mol_of_atoms": 2.56, "density_g_per_cm3": 6.61, "volume_Å3_per_atom": 12.94, "magnetic_order": "ferrimagnetic", "kind_of_order_is_decided_in_this_method": true, "net_moment_μB_per_formula_unit": 1.69, "dimensions_of_bonding": 3, "is_polar": false, "nearest_neighbours_Å": {"V–Fe": 2.53, "V–V": 2.56}, "neighbours": {"V1": "2 Fe at 2.53 Å and 12 V at 2.56 to 2.99 Å", "V2": "13 V (8 at 2.56 and 5 at 2.95 to 2.99 Å) and 1 Fe at 2.96 Å", "Fe": "12 V (8 at 2.53 and 4 at 2.96 Å) and 2 Fe at 2.95 Å"}, "lowest_mixture_of_other_formulas": [{"formula": "V17Fe", "space_group": "Cmmm", "share_of_atoms": 0.714, "formation_energy_eV_per_atom": -0.027, "structure_is_from": "our own calculations"}, {"formula": "V3Fe", "space_group": "P4/mmm", "share_of_atoms": 0.286, "formation_energy_eV_per_atom": -0.085, "structure_is_by_analogy": true}], "energy_above_that_mixture_meV_per_atom": 2}, "structure": {"cell": {"a": 8.884, "c": 2.951}, "sites": [["V", "8h", 0.3361, 0.3361, 0], ["V", "8i", 0.333, 0, 0], ["Fe", "2a", 0, 0, 0]], "relaxed_in": "r²SCAN", "before_relaxation": {"source": "a calculated one from the Open Quantum Materials Database", "space_group": "I4/mmm", "cell": {"a": 8.842, "c": 2.934}, "sites": [["V", "8h", 0.3365, 0.3365, 0], ["V", "8i", 0.3316, 0, 0], ["Fe", "2a", 0, 0, 0]]}}, "notes_on_the_results": {"notes": ["The relaxed crystal is itself among the listed phases, one from OQMD."]}, "run_times": {"relaxation_and_ground_state": ["The learned potential PET-OMat, first guess at the structure, which DFT may not use (9 atoms): 8 s on 4 vCPUs (AMD EPYC).", "r²SCAN single point, 16 runs (9 atoms): from 15 s (375 k-points, light settings) to 2.3 min (768 k-points, spin-polarised) on 4 vCPUs, summing to 20 min.", "r²SCAN single point, 8 runs (spin-polarised): from 48 s (18 atoms, 324 k-points, light settings) to 6.7 min (36 atoms, 160 k-points, light settings) on 16 vCPUs, summing to 18 min.", "r²SCAN relaxation, 6 runs: from 85 s (9 atoms, 375 k-points, spin-polarised, 5 steps) to 56 min (36 atoms, 80 k-points, spin-polarised, 11 steps) on 16 vCPUs, summing to 91 min.", "r²SCAN relaxation (9 atoms, 375 k-points, 5 steps): 54 s on 4 vCPUs (AMD EPYC).", "r²SCAN single point with band energies (9 atoms, 768 k-points, bands at 230 k-points, spin-polarised): 47 s on 16 vCPUs (AMD EPYC).", "Together these used 31 vCPU-hours."]}}